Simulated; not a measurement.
{"material": "amorphous Si₇₂Ge₂₀Ti₈ oxide", "family": "silicate glasses and oxynitrides", "design": {"base": "Si", "second": "Ge", "second_percent": 20, "third": "Ti", "third_percent": 8, "fourth": null, "fourth_percent": 0, "nitrogen": 0}, "nominal_atomic_percent": {"Ge": 6.67, "O": 66.67, "Si": 24.0, "Ti": 2.67}, "method": "One cell of this glass, which learned potentials quenched from the melt and DFT then relaxed. One cell's values scatter about the glass's. Springs kept the hot anions from pairing. So fast a quench leaves more disorder than a real glass has, and the composition may really crystallise or unmix. VASP then calculated the cells in r²SCAN+rVV10 at one k-point, without spin. A cell counts as relaxed if no force is over 0.15 eV/Å. A learned potential proposes how the ions follow a strain or a field, and directions in which it slides are pinned. That can leave one cell's modulus a fifth too high. The moduli are Voigt's averages, an upper bound. Neighbours are counted within 1.32 times the cation's usual distance to its three nearest anions, and their means are over the cations. The mean bond length averages each kind of bond's median. The formation energy is from the elements' crystals and molecules, whose runs had their own cutoff and k-meshes, with no correction. The electrons' responses are plain r²SCAN's. The spectrum is of independent electrons on a finer mesh, with the empty bands raised by HSE06's shift. Tauc's line is fitted where α is 30,000 to 100,000 per cm, and no gap is given where it ends well below the cells' lowest transitions. The index is at 633 nm, from ε∞ in a finite field, with that spectrum's dispersion.", "check_against_measurements": {"summary": "Against measurements on dense films and bulk glasses of oxides and oxynitrides, this method's mean error, and its root-mean-square error in a change, were: density 1% low and 5% (45 cases); Young's modulus 18% low and 21% (29 cases); index 1% high and 3% (34 cases); dielectric constant κ 3% low and 37% (76 cases); Tauc gap 13% low and 23% (31 cases, and 1 with no value). Over amorphous materials of all sorts, they were 1% high and 2% for 50 bond lengths, and 1% high and 13% for 53 coordination numbers. No formation energy or thermal conductivity was compared.", "properties": {"density": {"bar": "met", "least_change_taken_as_resolved": "12%"}, "Young's modulus": {"bar": "missed, with an error in a change of 21% (23% among films), against a bar of 11% and 64% for predicting no change", "least_change_taken_as_resolved": "26%"}, "refractive index": {"bar": "missed, with an error in a change of 4.1% among films, against a bar of 3.5% and 19% for predicting no change", "least_change_taken_as_resolved": "7%"}, "dielectric constant κ": {"bar": "missed, with an error in a change of 37% (45% among films), against a bar of 15% and 90% for predicting no change", "least_change_taken_as_resolved": "57%"}, "Tauc gap": {"bar": "missed, with an error in a change of 23%, against a bar of 9% and 39% for predicting no change", "least_change_taken_as_resolved": "26%"}, "mean bond length": {"bar": "missed, with an error in a change of 2.7% among films, against a bar of 2% and 22% for predicting no change", "least_change_taken_as_resolved": "4%"}, "mean coordination number": {"bar": "missed, with an error in a change of 13% (15% among films), against a bar of 10% and 69% for predicting no change", "least_change_taken_as_resolved": "17%"}}}, "atoms_in_the_cell": {"Ge": 6, "O": 66, "Si": 24, "Ti": 3}, "density_g_per_cm3": 2.803, "youngs_modulus_gpa": 72.412, "mean_coordination": 4.061, "mean_bond_length_angstrom": 1.666, "formation_energy_ev_per_atom": -2.759, "bulk_modulus_gpa": 36.157, "shear_modulus_gpa": 31.046, "failures": [], "structure_from_the_learned_potential": {"cubic_cell_side_angstrom": 11.182, "positions_angstrom": {"Ge": [[5.138, 7.627, 8.529], [7.775, 10.701, 0.406], [0.647, 4.521, 8.585], [4.767, 8.622, 5.613], [4.403, 3.72, 1.421], [5.105, 0.509, 1.375]], "O": [[10.242, 4.726, 9.32], [3.446, 8.051, 8.95], [2.804, 4.42, 1.592], [1.602, 3.404, 9.491], [9.126, 3.749, 3.352], [4.446, 2.132, 0.785], [4.799, 7.378, 6.828], [10.668, 1.458, 0.028], [0.039, 10.314, 8.778], [5.398, 4.063, 9.091], [6.638, 0.833, 0.589], [6.698, 8.5, 8.419], [6.919, 7.652, 2.345], [7.674, 5.06, 10.168], [8.301, 6.751, 7.092], [4.721, 7.887, 0.963], [1.56, 1.139, 7.978], [10.342, 6.836, 5.31], [1.204, 11.098, 1.389], [10.215, 1.46, 8.564], [2.595, 7.132, 2.364], [4.864, 3.614, 3.138], [0.761, 3.967, 6.917], [8.119, 10.755, 4.375], [6.829, 0.277, 6.484], [1.573, 0.621, 4.597], [3.85, 1.831, 5.17], [2.915, 9.82, 2.917], [0.245, 4.793, 2.464], [2.031, 1.258, 10.599], [9.57, 4.265, 0.701], [2.031, 6.044, 5.696], [9.194, 8.619, 3.314], [0.474, 8.312, 7.217], [10.543, 10.947, 3.733], [4.465, 0.926, 3.071], [8.422, 2.293, 5.808], [8.706, 11.176, 10.196], [4.106, 7.814, 4.243], [10.881, 0.183, 6.341], [5.758, 10.085, 2.192], [9.467, 8.309, 8.831], [7.015, 9.135, 0.163], [0.818, 8.02, 9.74], [3.778, 10.096, 5.712], [5.481, 4.754, 0.514], [5.538, 6.507, 9.761], [2.261, 8.834, 0.566], [3.729, 4.014, 6.901], [9.201, 6.22, 2.303], [7.9, 6.573, 4.517], [6.37, 9.105, 5.257], [2.714, 6.491, 10.901], [8.875, 10.722, 1.763], [8.486, 9.396, 6.707], [1.181, 2.435, 1.803], [1.438, 8.433, 4.432], [9.286, 4.601, 5.797], [8.627, 2.681, 10.088], [6.364, 2.07, 4.525], [3.829, 2.076, 8.693], [2.021, 3.73, 4.079], [1.669, 5.953, 8.531], [10.706, 2.305, 4.76], [3.811, 10.829, 0.59], [6.002, 2.628, 7.096]], "Si": [[6.042, 5.036, 10.191], [11.035, 8.724, 8.657], [2.292, 1.965, 9.177], [4.884, 2.259, 3.985], [8.291, 7.282, 3.103], [11.159, 0.746, 4.85], [9.173, 10.236, 3.261], [7.466, 10.183, 5.725], [0.966, 1.337, 0.64], [3.149, 7.507, 0.884], [2.174, 7.15, 9.503], [9.82, 4.731, 2.222], [6.06, 8.689, 1.439], [2.532, 10.213, 1.313], [6.9, 1.831, 6.034], [9.551, 1.364, 10.038], [0.093, 0.461, 7.874], [9.376, 3.246, 4.9], [9.05, 4.219, 10.354], [8.92, 6.17, 5.707], [8.197, 8.222, 7.807], [1.572, 3.855, 2.508], [2.738, 8.248, 3.518], [4.722, 3.197, 7.913]], "Ti": [[2.227, 4.279, 5.841], [3.263, 0.179, 4.519], [0.791, 7.368, 5.735]]}}, "structure_relaxed_by_dft": {"cubic_cell_side_angstrom": 11.101, "positions_angstrom": {"Ge": [[5.092, 7.625, 8.476], [7.712, 10.597, 0.347], [0.662, 4.508, 8.495], [4.73, 8.464, 5.56], [4.382, 3.733, 1.43], [5.072, 0.517, 1.368]], "O": [[10.192, 4.728, 9.256], [3.402, 8.062, 8.878], [2.772, 4.417, 1.568], [1.652, 3.424, 9.403], [9.048, 3.688, 3.359], [4.429, 2.147, 0.785], [4.779, 7.231, 6.791], [10.548, 1.45, 0.009], [0.088, 10.266, 8.743], [5.371, 4.134, 9.038], [6.613, 0.834, 0.584], [6.611, 8.547, 8.307], [6.855, 7.586, 2.329], [7.649, 5.102, 10.126], [8.208, 6.709, 7.093], [4.651, 7.79, 0.991], [1.605, 1.161, 7.889], [10.262, 6.657, 5.305], [1.168, 11.006, 1.378], [10.167, 1.486, 8.458], [2.482, 7.047, 2.34], [4.821, 3.644, 3.153], [0.758, 3.961, 6.822], [8.003, 10.689, 4.268], [6.686, 0.225, 6.393], [1.605, 0.61, 4.495], [3.872, 1.791, 5.194], [2.907, 9.725, 2.895], [0.238, 4.775, 2.503], [2.002, 1.256, 10.516], [9.521, 4.196, 0.707], [2.09, 6.039, 5.615], [9.128, 8.528, 3.352], [0.413, 8.252, 7.166], [10.455, 10.876, 3.683], [4.473, 0.941, 3.076], [8.431, 2.123, 5.799], [8.609, 11.095, 10.033], [4.037, 7.677, 4.193], [10.864, 0.14, 6.278], [5.703, 10.008, 2.177], [9.352, 8.32, 8.802], [6.908, 9.047, 0.111], [0.767, 7.934, 9.69], [3.75, 9.947, 5.69], [5.465, 4.782, 0.55], [5.534, 6.566, 9.743], [2.229, 8.755, 0.537], [3.743, 3.991, 6.859], [9.096, 6.147, 2.298], [7.795, 6.498, 4.52], [6.32, 8.962, 5.158], [2.69, 6.413, 10.781], [8.843, 10.545, 1.676], [8.437, 9.33, 6.592], [1.147, 2.426, 1.789], [1.365, 8.381, 4.402], [9.087, 4.495, 5.83], [8.535, 2.695, 9.961], [6.359, 2.154, 4.528], [3.873, 2.069, 8.671], [2.052, 3.677, 4.051], [1.672, 5.95, 8.391], [10.685, 2.298, 4.738], [3.773, 10.763, 0.572], [6.048, 2.626, 7.116]], "Si": [[6.022, 5.084, 10.151], [10.929, 8.685, 8.617], [2.324, 1.968, 9.112], [4.87, 2.282, 3.991], [8.205, 7.209, 3.113], [0.016, 0.729, 4.792], [9.101, 10.141, 3.207], [7.379, 10.083, 5.62], [0.927, 1.325, 0.629], [3.086, 7.412, 0.877], [2.15, 7.122, 9.412], [9.739, 4.672, 2.23], [5.99, 8.608, 1.422], [2.503, 10.128, 1.297], [6.873, 1.793, 6.022], [9.455, 1.372, 9.911], [0.142, 0.474, 7.803], [9.307, 3.168, 4.904], [8.995, 4.215, 10.28], [8.801, 6.08, 5.717], [8.116, 8.211, 7.745], [1.56, 3.834, 2.499], [2.669, 8.162, 3.492], [4.744, 3.202, 7.887]], "Ti": [[2.256, 4.275, 5.789], [3.291, 0.152, 4.518], [0.767, 7.288, 5.707]]}}, "run_times": ["melt and quench on the learned potential PET-MAD-S 1.6 (with VASP's single points, to correct its pressure), 6 runs (99 to 102 atoms): 6,720 to 11,714 s each on 4 vCPUs (AMD EPYC).", "r²SCAN+rVV10 relaxation in VASP, 6 runs (99 to 102 atoms): 489 to 1,484 s each on 16 vCPUs (AMD EPYC, Intel Xeon).", "r²SCAN response to a field in VASP, 4 runs (99 to 102 atoms): 1,122 to 2,566 s each on 16 vCPUs (AMD EPYC, Intel Xeon).", "r²SCAN+rVV10 force constants in VASP, 4 runs (99 to 102 atoms): 1,642 to 1,954 s each on 16 vCPUs (AMD EPYC).", "r²SCAN+rVV10 elastic constants in VASP, 6 runs (99 to 102 atoms): 1,732 to 3,166 s each on 16 vCPUs (AMD EPYC, Intel Xeon).", "HSE06 levels in VASP, 4 runs (99 to 102 atoms): 143 to 219 s each on 16 vCPUs (AMD EPYC, Intel Xeon).", "r²SCAN optical spectrum in VASP, 4 runs (99 to 102 atoms): 620 to 1,617 s each on 16 vCPUs (AMD EPYC, Intel Xeon)."]}